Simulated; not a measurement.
{"formula": "RbGaPH", "space_group": "P3m1", "property": "phonon spectrum", "method": {"name": "harmonic phonons by finite displacements in r²SCAN", "program": "The DFT code for the forces and phonopy 4.13 for the interpolation, with our own scripts for the force constants and sums", "known_error": "In our tests of r²SCAN on insulators without moments, the highest optical frequency at Γ, without any longitudinal shift, was typically 1.3% from the measured one (91 crystals) and the entropy at 298 K 1.2% (62), with nine in ten within about 6 and 4%, but one soft polar mode was 30% too low."}, "notes": ["The force constants are from frozen waves at 8 distinct wavevectors, on a superlattice that is at least 12 Å across.", "The LO–TO splitting is from Born charges and ε∞ found by perturbation theory with r²SCAN.", "The optical frequencies at Γ are without the shift of the longitudinal modes.", "The sums over the modes are given whether or not the crystal survives to each temperature, and leave out anharmonicity and thermal expansion.", "An instability between the calculated wavevectors could be missed, as could a weak one to a uniform strain.", "The Debye temperature is that of a Debye spectrum with the same mean frequency, and can lie far from the usual one, which rests on the sound waves.", "The dispersion's lines are in the reciprocal axes of the conventional cell, and run from Γ up to the wave that doubles the primitive cell. A point with * is interpolated, which is least sure for the lowest branches, and can make a real mode imaginary. At ζ = 0 the longitudinal modes have their shift for that direction.", "The remaining notes are on the crystal's structure and ground state.", "The gap in r²SCAN is typically 20 to 30% too narrow, by our tests."], "structure": {"cell": {"a": 3.96, "c": 6.282}, "sites": [["Rb", "1a", 0, 0, 0], ["Ga", "1b", "1/3", "2/3", 0.4766], ["P", "1c", "2/3", "1/3", 0.5947], ["H", "1b", "1/3", "2/3", 0.2175]], "relaxed_in": "r²SCAN", "starting_structure": "a calculated one, made by putting other elements into a structure from the Materials Project or the Crystallography Open Database and relaxing it with the learned potential PET-OMat"}, "values": {"has_imaginary_modes": false, "highest_frequency_cm-1": 1722, "optical_frequencies_at_gamma_cm-1": [85, 85, 108, 270, 324, 324, 752, 752, 1644], "highest_longitudinal_frequency_at_gamma_cm-1": 1721, "frequencies_at_zone_boundary_cm-1": {"L": [40, 48, 91, 112, 138, 161, 248, 314, 342, 753, 782, 1612], "M": [56, 66, 86, 106, 130, 165, 248, 314, 343, 755, 789, 1619], "A": [59, 59, 65, 65, 81, 103, 282, 324, 324, 756, 756, 1722]}, "dispersion_cm-1": {"(ζ, 0, 0)": {"ζ = 0": [0, 0, 0, 85, 86, 108, 270, 324, 362, 752, 792, 1644], "ζ = 1/8*": [29, 34, 58, 88, 98, 107, 264, 321, 360, 753, 795, 1640], "ζ = 1/4": [53, 54, 79, 98, 109, 136, 251, 317, 354, 754, 798, 1632], "ζ = 3/8*": [60, 63, 82, 105, 123, 161, 246, 315, 347, 755, 793, 1623], "ζ = 1/2": [56, 66, 86, 106, 130, 165, 248, 314, 343, 755, 789, 1619]}, "(ζ, ζ, 0)": {"ζ = 0": [0, 0, 0, 85, 86, 108, 270, 324, 362, 752, 792, 1644], "ζ = 1/6*": [39, 67, 86, 108, 116, 138, 247, 320, 349, 755, 795, 1628], "ζ = 1/4": [43, 56, 87, 131, 134, 155, 237, 318, 344, 755, 785, 1616], "ζ = 1/3*": [39, 52, 83, 138, 146, 155, 232, 316, 345, 753, 780, 1610], "ζ = 1/2": [56, 66, 86, 106, 130, 165, 248, 314, 343, 755, 789, 1619]}, "(0, 0, ζ)": {"ζ = 0": [0, 0, 0, 85, 85, 136, 280, 324, 324, 752, 752, 1721], "ζ = 1/8*": [18, 18, 24, 83, 83, 133, 280, 324, 324, 753, 753, 1721], "ζ = 1/4*": [34, 34, 48, 79, 79, 125, 281, 324, 324, 754, 754, 1721], "ζ = 3/8*": [49, 49, 69, 72, 72, 113, 281, 324, 324, 755, 755, 1722], "ζ = 1/2": [59, 59, 65, 65, 81, 103, 282, 324, 324, 756, 756, 1722]}}, "density_of_states": {"bin_width_cm-1": 100, "percent_of_modes": [28, 22, 8, 17, 0, 0, 0, 17, 0, 0, 0, 0, 0, 0, 0, 0, 8, 0]}, "mean_frequency_cm-1": 387, "mean_frequency_by_element_cm-1": {"Rb": 74, "Ga": 164, "P": 264, "H": 1045}, "debye_temperature_of_the_mean_frequency_K": 742, "widest_gap_cm-1": 809, "branch_groups": [{"branches": 6, "range_cm-1": [0, 166], "kinetic_energy_percent": {"Rb": 50, "Ga": 37, "P": 13}}, {"branches": 1, "range_cm-1": [231, 281], "kinetic_energy_percent": {"P": 58, "Ga": 42}}, {"branches": 2, "range_cm-1": [314, 362], "kinetic_energy_percent": {"P": 83, "Ga": 17}}, {"branches": 2, "range_cm-1": [752, 798], "kinetic_energy_percent": {"H": 99}}, {"branches": 1, "range_cm-1": [1607, 1722], "kinetic_energy_percent": {"H": 99}}], "zero_point_energy_meV_per_atom": 72.0, "vibrational_free_energy_meV_per_atom": {"50 K": 71, "100 K": 67, "200 K": 50, "298 K": 24, "600 K": -90, "1000 K": -295}, "vibrational_entropy_J_per_K_mol_atoms": {"50 K": 4.6, "100 K": 11.4, "200 K": 21.4, "298 K": 28.6, "600 K": 43.0, "1000 K": 54.8}, "isochoric_heat_capacity_J_per_K_mol_atoms": {"50 K": 7.3, "100 K": 12.2, "200 K": 16.7, "298 K": 19.0, "600 K": 22.2, "1000 K": 23.7}, "isochoric_specific_heat_at_298_K_J_per_g_K": 0.405, "mean_on_site_force_constant_N_per_m": {"Rb": 36, "Ga": 168, "P": 146, "H": 75}, "rms_displacement_along_one_axis_at_298_K_Å": {"Rb": 0.154, "Ga": 0.103, "P": 0.11, "H": 0.185}, "rms_displacement_along_one_axis_at_0_K_Å": {"Rb": 0.056, "Ga": 0.045, "P": 0.053, "H": 0.141}, "rms_displacement_by_axis_at_298_K_Å": {"Rb": {"c": 0.172, "perpendicular to c": 0.144}, "Ga": {"c": 0.11, "perpendicular to c": 0.099}, "P": {"c": 0.143, "perpendicular to c": 0.089}, "H": {"c": 0.144, "perpendicular to c": 0.203}}}, "ground_state": {"method": "r²SCAN", "program": "dft", "energy_above_hull_meV_per_atom": 0, "magnetic_order": "none"}, "notes_on_the_results": {"notes": ["The zone's boundary is listed only where a wave doubles the cell. The softest mode there has 80% of its kinetic energy on Rb, and moves the atoms mostly along c. Rb moves furthest."]}, "run_times": {"this_property": ["r²SCAN single point, 29 runs: from 15 s (4 atoms, 288 k-points) to 48 s (8 atoms, 144 k-points) on 4 vCPUs (Intel Xeon), summing to 13 min.", "r²SCAN single point, 28 runs (16 atoms, 72 k-points): 5 to 19 s each on 16 vCPUs, summing to 5.5 min.", "r²SCAN DFPT permittivity and Born charges with their ground state (4 atoms, 240 k-points, 756-point k-mesh for the density and further k-points of its own for the field's response): 52 s on 4 vCPUs (Intel Xeon).", "phonopy, phonon spectrum and thermal properties from given force constants (4 atoms): 3 s on 4 vCPUs (Intel Xeon).", "phonopy, phonon density of states from given force constants (4 atoms): 3 s on 4 vCPUs (Intel Xeon).", "phonopy, phonon dispersion from given force constants (4 atoms): 2 s on 4 vCPUs (Intel Xeon).", "Together these used 2.4 vCPU-hours."]}}